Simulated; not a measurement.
{"film": "CuAl", "face": "η₂-CuAl(001)", "precursor": "Cu(P(CH3)3)Cp", "co_reactants": ["AlI3", "H2"], "abbreviations": {"CpH": "cyclopentadiene, C5H6", "Cp": "cyclopentadienyl, C5H5"}, "about": "A calculated cycle of thermal atomic layer deposition (ALD), in growth on one face of the film itself, so it says nothing of nucleation on another material. Its values are calculated, and use a measurement only where they say so. The precursor and the process may never have been tried, and volatility wasn't calculated. * marks an adsorbed species, (g) a gas and (s) a solid. Formulas show which atoms are joined, and no multiple bonds.", "caveat": "In rev-vdW-DF2's tests of this slab with Cl, CO and an adatom, a finer k-mesh than the energies' moved an energy of adsorption by up to 0.02 eV (1.6%), a wider cell (where the site was the same) by 0.01 eV (1.1%), and more held layers by 0.05 eV (3.6%), where the percentages are of those energies' mean size. The film is taken to be this form of the crystal, though it may grow in another, or be amorphous.", "series": ["Thermal ALD on η₂-CuAl(001) with AlI3 and then H2, in which the metal's precursor changes", "Thermal ALD on η₂-CuAl(001) from Cu(P(CH3)3)Cp, in which the co-reactant changes", "Thermal ALD from Cu(P(CH3)3)Cp and AlI3 and then H2, in which the film or its face changes"], "conditions": "Cu(P(CH3)3)Cp at 10 Pa for 2 s, then AlI3 at 100 Pa for 10 s, then H2 at 100 Pa for 10 s, each followed by 5 s in vacuum. Single AlI3 units are in equilibrium with larger molecules, which are taken to land as such units with no barrier.", "method": {"slab": "The slab was cut from the crystal at rev-vdW-DF2's lattice (a = 12.064, b = 4.085, c = 6.914 Å), and is 11.3 Å thick, with its lowest 70% of atoms held and Al and Cu outermost. That cell is monoclinic, with β = 124.9°. In rev-vdW-DF2 it had the lowest surface energy of 43 endings of 6 low-index faces that aren't polar, each in its smallest cell, at chemical potentials midway between those of the film's equilibria with its two neighbouring solids.", "dft": "Plane-wave PAW DFT in our DFT code. Each adsorbed fragment and each step was calculated alone on a slab about 11 to 14 Å wide. Learned potentials proposed poses and paths, and rev-vdW-DF2 gave the structures and the adsorbates' harmonic vibrations. r²SCAN+rVV10, optB88-vdW and RPBE are single points on those. optB88-vdW is close kin to rev-vdW-DF2, so their agreement shows little. RPBE has no dispersion, and can leave a molecule unbound on those structures, which acts as a false barrier to its landing, so its kinetics means little for bulky precursors.", "network": "The steps were listed by rule: the loss of each ligand, the scissions of small fragments, chosen transfers of H and of ligands, and the ways to volatile products. A step outside that list may be faster. A metal complex or silane that any of our cycles doses is taken only in the pose in which it lands, even where a step makes it on the face. Some have a form that is lower by 0.2 to about 2 eV, so such a step can be far too slow. A larger ligand breaks down only by the one or two routes that a rough search with the learned potential PET-MAD found easiest, and takes H in one order. That choice matters: for one Ru precursor, adding other cycles' carbon fragments cut the growth 7 to 600 times, and the precursor's own deposition thousands of times. The co-reactant by itself runs on all this cycle's steps, which depend on the precursor's ligands, so its own deposit, and whether growth counts as self-limited, can differ greatly between cycles on one face.", "rates": "Harmonic transition-state theory, on the adsorbates' own modes less a saddle's lowest, with those under 50 cm⁻¹ raised to that, and ideal gases with their full entropy. There's no tunnelling, and equivalent paths count once. Diffusion and a molecule's landing in its adsorbed state are assumed to have no barrier. An atom joins or leaves a solid, with no barrier, as a bare adatom. On a flat face a lone one usually lies well above the solid, so the last ligand may leave more easily at a real step or island. A metal atom can also do so with one of the face's O, as at a kink, and in a further run with one halogen. Either can give etching, which may or may not be real. Where DFT's layers of a compound film's own elements, or of Al or Zn, gather into islands, atoms also pass straight between those and the solids, which can speed etching as well as growth, though a step's values are a lone adatom's. Other atoms first have to leave theirs.", "simulation": "Our own mean-field rate equations, with 15 sites a nm² and nothing fitted to measurements, ran from the clean face for up to 100 cycles. Residues can go on building up for thousands, so even a growth that isn't marked as still changing may later fall, or stop. By-products never return, one with a metal, Si or B but no C or H leaves no faster than its vapour pressure in that functional allows (where it isn't also a reactant, and the calculated solids and 100 Pa of O2 can make it up; RPBE's is often many powers of ten above the others', and can give false etching), and the face keeps its structure. In a cycle, residues stay on top and block the face, and a solid that their chemical potentials favour is only noted. The precursor was also run by itself, on the steps that all its cycles on this face share, and once more with its metal's carbides, nitrides, oxides and phosphides free to grow and one atomic layer of the film within reach. Any carbon of its own can also become graphite, with no barrier, in a third such run, and in no other. In those three its own O, and its N except on a nitride, are crowded as its other fragments are. No other solid has a surface of its own, so the model can miss the growth of an oxide that ends a real window. The cycles ended sooner only where they repeated exactly, or were very slow to integrate. Any others are marked as still changing if their deposit varied by over 5% plus 0.005 atoms a nm² in the last 30, unless they swing. A swing's mean can depend on the time steps. The metal and each calculated compound of the film's two elements can grow, with no barrier to nucleation or to mixing, though a bare metal atom reaches a compound only through its pure solid, and one atomic layer of the earlier film can react in each cycle, or in the whole of a reactant's run by itself. Many windows rest on that depth. Bare foreign adatoms that are under 1e-20 a site name no solid, unless the face also holds islands of them, or bare carbon chains.", "crowding": "A fragment's binding weakens as in DFT's layers of it, or of one with the same two or more atoms other than H, and steeply beyond the densest, which a small cell can make too sharp for a large ligand. Any other, and NH3, is raised by the layer's spreading pressure times its van der Waals footprint, and if it's volatile by at most its binding. Any attraction in DFT's layers is left out, unless single atoms gather into islands. A gas with a calculated vapour pressure counts as volatile above 1e-4 Pa, a sharp switch that can itself start or stop the growth. Only this cycle's own layers lend their curves, so another cycle on this face may crowd the same fragment differently. A molecule that may lie on top of the layer takes almost no room, so one that evaporates slowly can pile up past a layer. A metal complex's saddle is raised as its reactants are, and any other by the mean of its two sides. There are no hydrogen bonds between unlike species, so NH3 and H2O are hindered too much. In 5678 of our rev-vdW-DF2 calculations of a fragment or a saddle in a layer of another, made after this rule was chosen, the mean rise was 0.52 eV, and 0.80 eV by this rule, whose mean error was 0.50 eV (77% of the rises' mean size). 40% of those layers were of O, CO, Cl or F, and 75% on pure metals. A full layer can jam, since a step's products need their whole size in it, which can give a false lack of growth. Growth can be very sensitive to those sizes: making one residue 7% smaller cut one cycle's a hundredfold, and giving fragments that differ only in H their own sizes, in place of one, moved some onsets by over 200 K, in several functionals alike. The model also assumes that H crowds only H, that bare metal atoms crowd only each other, that a co-reactant's own O, N, halogen, Si, B, Al or Zn species crowd only each other (but for O beside a halide or oxide precursor), and that all the rest crowd each other. In DFT's layers those groups do crowd each other. The assumption stands in for a real layer's defects and for reactions on top of it, so the groups' amounts can add up to more than a real face holds. One further run has a single group. Where a layer was calculated in two cells, and its lone fragment binds more strongly in the wider one than in the narrower, that gain is left out, as is any smaller repulsion."}, "checks_against_measurements": ["This model missed our pass mark against published processes (70% of each outcome right, and temperatures within 50 K, better than guessing their median and 75% in order). So did an earlier version, whose cases guided its changes. It ran at its own doses, on flat faces, and is fitted to no case, but wasn't built blind to any. Growth counted, self-limited or not, at any temperature that the paper tried, unless one foreign solid stayed favoured. The figures are rev-vdW-DF2's. Its new cases are too few for a pass. Of 6 processes that grew the metal, it grew it in 3, but all of those are just old cases with one more dose. In 6 that grew an oxide or a nitride, it grew no metal, but nothing else either. For 7 precursors, its temperatures of decomposition were a mean 219 K from the published ones (42% of the absolute temperature; +162 K with its sign), or 120 K (23%; +40 K) if their carbon can become graphite, against 85 K for guessing their median. Many of the published ones are only upper bounds, and one is disputed. On the old cases, which are no test of the changes, it grew the metal in 19 of the 24 that did (RPBE in 4, and rev-vdW-DF2 in 2 if every adsorbate crowds every other), and wrongly in 3 of the 11 that didn't. It was off by 78 K (16%; +58 K) in 18 lowest reported temperatures of growth, against 47 K for guessing, and by 267 K (50%; +255 K) in 8 of decomposition, or 126 K (24%; +37 K) with graphite, against 86 K. Temperatures outside 50 to 650 °C count as those ends, and without graphite 9 of the 15 precursors didn't decompose below 650 °C. Most of the processes that grew the metal burn the ligands of Ru, Rh or Ir, and none confirms the model's growth from a chloride, or of a silicide or an aluminide.", "The model also missed our pass mark on published processes for Co, Cu, Ni, Pt, W and four nitrides, with no silicide or aluminide among them. They were listed beforehand, but the model was then changed after runs on closely related cycles, and a few weren't calculated. In rev-vdW-DF2 it grew the metal in 13 of 15 that did (7 if every adsorbate crowds every other, and 4 in RPBE), though two of those were only a Cu precursor's own decomposition. The count stayed at 13 until more of nitrogen's steps were added, which made it 14, but that came after these results had been seen, so the gain is no test. It grew the metal in just 2 of 12 more that had been set aside as poorer tests. It grew a conducting nitride in 2 of 10 that did, and only from 450 °C. Of 28 that gave an oxide, another nitride or nothing, it wrongly grew the conductor in 11 (4 with that crowding), and nothing in 14. With O₂ or O₃ as the only co-reactant, all 12 processes of Co, Cu, Ni and W really gave oxides, but it gave the metal in 7. It was off by a mean 122 K (23% of the absolute temperature; +89 K with its sign) in 11 lowest reported temperatures of growth, most of all on the nitrides, against 79 K for guessing their median. In 11 temperatures of decomposition, many only bounds and none on Cu or Ni, it was off by 264 K (51%; +264 K), or 135 K (26%; +84 K) with graphite, against 66 K. Those figures count as 650 °C the 2 that didn't grow below that, and the 7 that didn't decompose (1 with graphite).", "Against the tabulated enthalpies of 26 whole reactions of 12 precursors (halides, carbonyls and RuO₄), for each molecule of precursor, the mean absolute error was 1.57 eV (47% of the mean size) in rev-vdW-DF2, 1.59 (47%) in r²SCAN+rVV10, 1.94 (57%) in optB88-vdW and 1.76 (52%) in RPBE. Every one was too far uphill in every method, so the methods' spread doesn't show this error. VASP repeated three of them in all but RPBE, and was a further 0.05 to 0.36 eV uphill (2% to 13% of the error). In rev-vdW-DF2, 93 differences between them of over 0.3 eV (5.1 on average) were 15% off, and 95% had the right sign. So rev-vdW-DF2 missed our pass mark (0.5 eV and 15%). For 3 that burn two precursors' ligands, the mean absolute error was 5.53 eV (8.9% of the mean size) in rev-vdW-DF2, 4.46 (7.1%) in r²SCAN+rVV10, 5.67 (9.1%) in optB88-vdW and 4.88 (7.8%) in RPBE. So rev-vdW-DF2 missed our pass mark (the same).", "Against 15 barriers of small molecules on Ru, Rh, Ir and NiAl, derived from measurements (three are those of functionals that match molecular beams, one of them RPBE), the mean absolute error was 0.41 eV (46% of the mean size) in rev-vdW-DF2, 0.50 (55%) in r²SCAN+rVV10, 0.35 (39%) in optB88-vdW and 0.16 (18%) in RPBE. On average rev-vdW-DF2 put the 7 from the gas 0.56 eV (77%) too low, the 5 splittings on the surface 0.29 eV (31%) too low and the 3 recombinations 0.28 eV (22%) too high. In rev-vdW-DF2, 29 differences between them of over 0.2 eV (0.87 on average) were 58% off, and 86% had the right sign. So rev-vdW-DF2 missed our pass mark (0.2 eV and 25%, with differences under 50% off and 85% right in sign). RPBE met it. Trends between faces are barely tested. No measured case had a halogen, a precursor or a large ligand, or was on Mo or a silicide.", "Against 9 binding energies of H, O and small molecules on Ru, Rh and Ir, derived from measurements, the mean absolute error was 0.33 eV (29% of the mean size) in rev-vdW-DF2, 0.49 (43%) in r²SCAN+rVV10, 0.33 (29%) in optB88-vdW and 0.29 (25%) in RPBE. In rev-vdW-DF2, all of them were too strong. RPBE's error is mostly that of NH₃ and two alkanes, which it binds too weakly or not at all. In rev-vdW-DF2, 7 differences between them of over 0.2 eV (0.61 on average) were 25% off, and 100% had the right sign. So rev-vdW-DF2 missed our pass mark (0.2 eV and 25%, with differences under 50% off and 85% right in sign). Trends between faces are barely tested. No measured case had a halogen, a precursor or a large ligand, or was on Mo or a compound."], "this_network": {"fragments": 75, "steps": {"with a saddle": 90, "with no saddle on their lowest proposed path": 2, "with an estimated top": 2, "dropped, since a fragment of theirs falls apart by itself": 1}, "layers": 13}, "how_steps_are_given": "Each functional's list is the reaction energy and the barrier (electronic, in eV), and log10 of the rate constant per second at 200, 300 and 400 °C. All are for the bare face, and count from reactants that lie apart, so crowding changes them. A rate is the constant times each reactant's coverage, and a landing's is for one site at its dose's pressure. The bonds and the prefactor are rev-vdW-DF2's, and the prefactor goes with the electronic barrier at 300 °C. The lists of fastest steps rank only scissions, chosen transfers and desorption, and not additions or most other reverse steps, which may be faster.", "cycle": {"simulation": "rev-vdW-DF2's at 275 °C", "outcome": "self-limited growth, off the film's composition, with solid C favoured", "its last cycle's balance for each Cu atom, to two figures, without traces but with side reactions, which an endless supply of gas can make huge": "Cu(P(CH3)3)Cp(g) + 0.52 H2(g) → Cu(s) + CpH(g) + P(CH3)3(g)", "route": "One closed route along that cycle's net flows, for one unit of Cu. Others run beside it, so its net reaction needn't be the balance. On balance this route takes up no AlI3.", "net": {"reaction": "Cu(P(CH3)3)Cp(g) + 1/2 H2(g) → Cu(s) + CpH(g) + P(CH3)3(g)", "electronic energy, and free energy at 200, 300 and 400 °C with each gas at 1 bar, in eV": {"rev-vdW-DF2": [-0.36, -0.66, -0.72, -0.79], "r²SCAN+rVV10": [-0.31, -0.62, -0.68, -0.74], "optB88-vdW": [-0.38, -0.68, -0.75, -0.81], "RPBE": [-0.37, -0.67, -0.74, -0.8]}, "agreement": "The functionals agree on the sign at 300 °C, where they differ by up to 0.07 eV, or 10% of its mean size.", "by_other_methods": {"about": "Enthalpy at 298 K, partly from measurement. The gases and the solid's free atoms are in each method, in Gaussians, with rev-vdW-DF2's vibrations. The atoms condense by their elements' measured enthalpies of sublimation (CRC Handbook, 2000), and a compound forms from its elements in rev-vdW-DF2. It has no spin–orbit coupling, whose lowering of a heavy atom would put deposition further downhill. No rate or simulation uses it. Against the tabulated enthalpies of 12 reductions of gaseous halides and oxides by H₂, the mean absolute error was 0.46 eV (20% of the mean size) in ωB97M-V, 0.55 (23%) in ωB97M(2) and 0.35 (15%) in CCSD(T). So ωB97M-V missed our pass mark (0.5 eV and 15%). On the 26 reactions by which the slabs' methods were checked, the mean absolute error was 0.72 eV (21% of the mean size) in ωB97M-V, 0.85 (25%) in ωB97M(2) and 0.32 (9.4%) in CCSD(T). On the 3 that burn ligands, the mean absolute error was 1.68 eV (2.7% of the mean size) in ωB97M-V, 1.68 (2.7%) in ωB97M(2) and 0.32 (2.1%) in CCSD(T) (on the 1 that gave a value). No scored case had Rh or Ir.", "enthalpy_at_25_°C_eV": {"CCSD(T)": 0.26, "ωB97M-V": -0.25, "ωB97M(2)": 0.28}}}, "doses": [{"dose": "Cu(P(CH3)3)Cp", "sum": "Cu(P(CH3)3)Cp(g) → Cu(s) + 1/2 CpH(g) + P(CH3)3(g) + 1/2 cyclo[CCHCHCHCH]*", "steps": [{"step": "Cu(P(CH3)3)Cp(g) → Cu(P(CH3)3)(Cp)*", "rev-vdW-DF2": [-1.92, 0.0, 3.8, 3.7, 3.7], "r²SCAN+rVV10": [-2.04, 0.0, 3.8, 3.7, 3.7], "optB88-vdW": [-2.07, 0.0, 3.8, 3.7, 3.7], "RPBE": [-0.37, 0.0, 1.8, 1.3, 1.0]}, {"step": "Cu(P(CH3)3)(Cp)* → Cu(Cp)* + P(CH3)3*", "rev-vdW-DF2": [-0.53, 0.11, 11.2, 11.4, 11.6], "r²SCAN+rVV10": [-0.66, 0.15, 10.8, 11.1, 11.3], "optB88-vdW": [-0.48, 0.09, 11.4, 11.6, 11.7], "RPBE": [-0.73, 0.21, 10.2, 10.6, 10.8], "bonds_at_the_saddle": "Cu–P 2.59 Å", "log10_prefactor": 12.4}, {"step": "Cu(Cp)* → Cu* + (Cp)*", "rev-vdW-DF2": [0.07, 0.45, 7.4, 8.2, 8.8], "r²SCAN+rVV10": [0.45, 0.76, 4.2, 5.5, 6.5], "optB88-vdW": [-0.06, 0.34, 8.6, 9.2, 9.6], "RPBE": [0.24, 0.64, 5.5, 6.6, 7.4], "bonds_at_the_saddle": "Cu–C 2.72 Å", "log10_prefactor": 12.2}, {"step": "(Cp)* → cyclo[CCHCHCHCH]* + H*", "times": "1/2", "rev-vdW-DF2": [0.1, 1.41, -0.6, 1.7, 3.4], "r²SCAN+rVV10": [0.19, 1.52, -1.7, 0.8, 2.6], "optB88-vdW": [0.0, 1.41, -0.5, 1.8, 3.4], "RPBE": [0.16, 1.37, -0.2, 2.1, 3.7], "bonds_at_the_saddle": "C–H 1.66 Å", "log10_prefactor": 14.1}, {"step": "(Cp)* + H* → CpH*", "times": "1/2", "rev-vdW-DF2": [-0.22, 0.65, 5.3, 6.4, 7.2], "r²SCAN+rVV10": [-0.29, 0.68, 5.0, 6.2, 7.0], "optB88-vdW": [-0.17, 0.67, 5.2, 6.3, 7.2], "RPBE": [-0.17, 0.65, 5.4, 6.5, 7.3], "bonds_at_the_saddle": "C–H 1.70 Å", "log10_prefactor": 12.2}, {"step": "CpH* → CpH(g)", "times": "1/2", "rev-vdW-DF2": [1.64, 1.64, 1.1, 4.0, 6.1], "r²SCAN+rVV10": [1.73, 1.73, 0.2, 3.3, 5.4], "optB88-vdW": [1.73, 1.73, 0.2, 3.3, 5.4], "RPBE": [0.63, 0.63, 11.9, 13.0, 13.1], "log10_prefactor": 18.5}, {"step": "P(CH3)3* → P(CH3)3(g)", "rev-vdW-DF2": [1.37, 1.37, 2.6, 5.0, 6.5], "r²SCAN+rVV10": [1.52, 1.52, 1.0, 3.6, 5.4], "optB88-vdW": [1.42, 1.42, 2.0, 4.5, 6.1], "RPBE": [0.62, 0.62, 10.6, 11.5, 12.1], "log10_prefactor": 17.0}, {"step": "Cu* → Cu(s)", "reaction_energy_eV": {"rev-vdW-DF2": -0.56, "r²SCAN+rVV10": -0.84, "optB88-vdW": -0.5, "RPBE": -0.47}}]}, {"dose": "H2", "sum": "1/2 cyclo[CCHCHCHCH]* + 1/2 H2(g) → 1/2 CpH(g)", "steps": [{"step": "H2(g) → H2*", "times": "1/2", "rev-vdW-DF2": [-0.05, 0.0, 5.8, 5.7, 5.7], "r²SCAN+rVV10": [-0.05, 0.0, 5.8, 5.7, 5.7], "optB88-vdW": [-0.06, 0.0, 5.8, 5.7, 5.7], "RPBE": [0.01, 0.01, 5.8, 5.7, 5.7]}, {"step": "H2* → 2 H*", "times": "1/2", "rev-vdW-DF2": [-0.36, 0.49, 6.2, 6.9, 7.3], "r²SCAN+rVV10": [-0.34, 0.64, 4.6, 5.6, 6.2], "optB88-vdW": [-0.46, 0.47, 6.5, 7.1, 7.5], "RPBE": [-0.26, 0.63, 4.7, 5.7, 6.3], "bonds_at_the_saddle": "H–H 0.97 Å", "log10_prefactor": 11.2}, {"step": "cyclo[CCHCHCHCH]* + H* → (Cp)*", "times": "1/2", "rev-vdW-DF2": [-0.1, 1.31, -0.3, 2.1, 3.7], "r²SCAN+rVV10": [-0.19, 1.32, -0.5, 1.9, 3.6], "optB88-vdW": [0.0, 1.41, -1.4, 1.2, 3.0], "RPBE": [-0.16, 1.22, 0.6, 2.8, 4.4], "bonds_at_the_saddle": "C–H 1.66 Å", "log10_prefactor": 13.6}, {"step": "(Cp)* + H* → CpH*", "times": "1/2", "values": "as above"}, {"step": "CpH* → CpH(g)", "times": "1/2", "values": "as above"}]}]}, "competing_reactions": {"fastest_steps_of_each_reactant_and_ligand": {"Cu(P(CH3)3)(Cp)*": [{"step": "Cu(P(CH3)3)(Cp)* → Cu(P(CH3)3)* + (Cp)*", "note": "Its lowest proposed path had no saddle. Any further barrier is the height of a pose on that path over the lowest one.", "rev-vdW-DF2": [-0.8, 0.0, 13.0, 13.1, 13.1], "r²SCAN+rVV10": [-0.7, 0.0, 13.0, 13.1, 13.1], "optB88-vdW": [-0.82, 0.0, 13.0, 13.1, 13.1], "RPBE": [-0.92, 0.0, 13.0, 13.1, 13.1], "log10_prefactor": 13.1}, {"step": "Cu(P(CH3)3)(Cp)* → Cu(Cp)* + P(CH3)3*", "values": "as above"}, {"step": "Cu(P(CH3)3)(Cp)* + H* → Cu(P(CH3)3)* + CpH*", "note": "Its top is the highest of several saddles.", "rev-vdW-DF2": [-1.02, 0.64, 6.3, 7.4, 8.1], "r²SCAN+rVV10": [-0.99, 0.71, 5.5, 6.7, 7.6], "optB88-vdW": [-0.99, 0.63, 6.4, 7.4, 8.2], "RPBE": [-1.08, 0.6, 6.7, 7.7, 8.4], "bonds_at_the_saddle": "Cu–C 2.48 Å, C–H 1.68 Å", "log10_prefactor": 13.0}, {"step": "Cu(P(CH3)3)(Cp)* → Cu(P(CH3)3)Cp(g)", "rev-vdW-DF2": [1.92, 1.92, -1.5, 1.9, 4.2], "r²SCAN+rVV10": [2.04, 2.04, -2.8, 0.8, 3.4], "optB88-vdW": [2.07, 2.07, -3.1, 0.6, 3.1], "RPBE": [0.37, 0.37, 13.0, 13.1, 13.1], "log10_prefactor": 18.8}], "AlI3*": [{"step": "AlI3* → AlI2* + I*", "rev-vdW-DF2": [-0.08, 0.15, 11.2, 11.5, 11.7], "r²SCAN+rVV10": [-0.01, 0.35, 9.0, 9.7, 10.1], "optB88-vdW": [-0.06, 0.13, 11.4, 11.6, 11.8], "RPBE": [0.0, 0.36, 9.0, 9.7, 10.1], "bonds_at_the_saddle": "Al–I 3.65 Å", "log10_prefactor": 12.8}, {"step": "AlI3* → AlI3(g)", "rev-vdW-DF2": [2.52, 2.52, -8.8, -4.3, -1.2], "r²SCAN+rVV10": [2.61, 2.61, -9.8, -5.2, -1.9], "optB88-vdW": [2.61, 2.61, -9.8, -5.1, -1.9], "RPBE": [1.45, 1.45, 2.6, 5.0, 6.8], "log10_prefactor": 17.8}], "H2*": [{"step": "H2* → H2(g)", "rev-vdW-DF2": [0.05, 0.05, 12.0, 12.0, 11.9], "r²SCAN+rVV10": [0.05, 0.05, 12.1, 12.0, 11.9], "optB88-vdW": [0.06, 0.06, 11.9, 11.9, 11.8], "RPBE": [-0.01, 0.0, 12.7, 12.5, 12.4], "log10_prefactor": 12.4}, {"step": "H2* → 2 H*", "values": "as above"}], "P(CH3)3*": [{"step": "P(CH3)3* → P(CH3)3(g)", "values": "as above"}, {"step": "P(CH3)3* → P(CH3)2* + CH3*", "rev-vdW-DF2": [-0.59, 1.73, -4.1, -1.0, 1.2], "r²SCAN+rVV10": [-0.48, 1.98, -6.8, -3.2, -0.7], "optB88-vdW": [-0.68, 1.69, -3.8, -0.7, 1.4], "RPBE": [-0.58, 1.86, -5.6, -2.2, 0.2], "bonds_at_the_saddle": "C–P 2.41 Å", "log10_prefactor": 14.2}], "(Cp)*": [{"step": "(Cp)* → cyclo[CCHCHCHCH]* + H*", "values": "as above"}]}, "the_precursor_alone": {"about": "One dose and purge of the precursor on the clean face at 400 °C, in rev-vdW-DF2's simulation.", "gases_given_off_less_taken_up_per_nm2": {"Cu(P(CH3)3)Cp(g)": -15, "P(CH3)3(g)": 15, "AlCp(g)": 7.5, "CpH(g)": 4.0, "H2(g)": 1.3}, "left_on_each_nm2": {"Cu*": 8.2, "cyclo[CCCHCHCH]*": 3.3}, "one_of_its_routes": "Cu(P(CH3)3)Cp(g) → Cu(s) + 2/3 CpH(g) + P(CH3)3(g) + 1/3 cyclo[CCCHCHCH]*", "steps": [{"step": "Cu(P(CH3)3)Cp(g) → Cu(P(CH3)3)(Cp)*", "values": "as above"}, {"step": "Cu(P(CH3)3)(Cp)* → Cu(P(CH3)3)* + (Cp)*", "values": "as above"}, {"step": "Cu(P(CH3)3)* → Cu* + P(CH3)3*", "rev-vdW-DF2": [0.34, 0.83, 3.8, 5.4, 6.4], "r²SCAN+rVV10": [0.5, 0.99, 2.1, 4.0, 5.2], "optB88-vdW": [0.28, 0.77, 4.4, 5.8, 6.8], "RPBE": [0.43, 0.99, 2.1, 3.9, 5.2], "bonds_at_the_saddle": "Cu–P 3.75 Å", "log10_prefactor": 12.6}, {"step": "(Cp)* → cyclo[CCHCHCHCH]* + H*", "times": "1/3", "values": "as above"}, {"step": "cyclo[CCHCHCHCH]* → cyclo[CCCHCHCH]* + H*", "times": "1/3", "rev-vdW-DF2": [0.37, 1.75, -4.1, -1.1, 1.0], "r²SCAN+rVV10": [0.35, 1.67, -3.3, -0.4, 1.6], "optB88-vdW": [0.34, 1.86, -5.4, -2.1, 0.1], "RPBE": [0.5, 1.91, -5.8, -2.5, -0.2], "bonds_at_the_saddle": "C–H 1.76 Å", "log10_prefactor": 14.3}, {"step": "(Cp)* + H* → CpH*", "times": "2/3", "values": "as above"}, {"step": "CpH* → CpH(g)", "times": "2/3", "values": "as above"}, {"step": "P(CH3)3* → P(CH3)3(g)", "values": "as above"}, {"step": "Cu* → Cu(s)", "values": "as above"}]}, "by_thermodynamics": {"about": "Each reactant's most favourable overall reaction by itself or with the film, whatever its rate, among the calculated solids and this network's gases, by rev-vdW-DF2's free energy at 300 °C.", "Cu(P(CH3)3)Cp": {"reaction": "67/5 CuAl(s) + Cu(P(CH3)3)Cp(g) → 8/5 Cu9Al4(s) + 3/2 Al4C3(s) + AlP(s) + 7/2 CH4(g)", "electronic energy, and free energy at 200, 300 and 400 °C with each gas at 1 bar, in eV": {"rev-vdW-DF2": [-5.16, -6.55, -6.78, -7.01], "r²SCAN+rVV10": [-5.78, -7.17, -7.4, -7.63], "optB88-vdW": [-5.94, -7.33, -7.56, -7.79], "RPBE": [-3.46, -4.85, -5.08, -5.31]}, "agreement": "The functionals agree on the sign at 300 °C, where they differ by up to 2.48 eV, or 37% of its mean size."}, "AlI3": "none", "H2": "none"}, "decomposition_in_the_gas": {"method": "Single points in Gaussian bases in our DFT code, on PBE0-D3(BJ) structures, for the single steps that a search with the learned potential OrbMol-v2 found likeliest. Saddles have transition-state theory's rates, and bonds that break without one a ceiling, from rejoining at every collision. The rates are for 10 Pa of the vapour in 100 Pa of N2, and are forward ones alone, so less is lost where the products rejoin. Surfaces, chains and routes of several steps aren't counted, and can be far faster. Against 5 measured rates of silanes' and aluminium alkyls' eliminations at high pressure, the rates were off by a mean factor of 18.1 in ωB97M-V, 19.8 in PBE0-D3(BJ) and 86.0 in r²SCAN-D4. As free-energy barriers, in ωB97M-V, 8 differences between them of over 0.2 eV (0.68 on average) were 29% off, and 100% had the right sign. So ωB97M-V missed our pass mark (tenfold, with differences under 50% off and 85% right in sign). No transition metal's rate was checked, nor the slowing at low pressure. These rates aren't in the simulation.", "Cu(P(CH3)3)Cp": {"fastest_at_400_°C": "Cu(P(CH3)3)Cp → CuCp + P(CH3)3", "doubts": ["Some of these results are doubtful; see the notes after them."], "log10 of a ceiling on the calculated channels' forward rate per second at 200, 300 and 400 °C": {"ωB97M-V": [-5.2, -1.2, 1.6], "PBE0-D3(BJ)": [-7.0, -2.7, 0.3], "r²SCAN-D4": [-10.7, -5.7, -2.3], "ωB97M(2)": [-9.4, -4.7, -1.4], "CCSD(T)": [-8.1, -3.6, -0.4]}, "notes_on_the_results": {"doubts": ["ωB97M-V's energy of Cu(P(CH3)3)Cp → CuCp + P(CH3)3 is 26 kJ/mol below CCSD(T)'s 240 (both electronic), so the main value is unsure."]}}, "AlI3": {"fastest_at_400_°C": "AlI3 → AlI2 + I", "log10 of a ceiling on the calculated channels' forward rate per second at 200, 300 and 400 °C": {"ωB97M-V": [-21.0, -15.3, -11.3], "PBE0-D3(BJ)": [-20.9, -15.2, -11.2], "r²SCAN-D4": [-20.4, -14.8, -10.9], "ωB97M(2)": [-22.0, -16.1, -12.0], "CCSD(T)": [-21.9, -16.1, -12.0]}, "notes_on_the_results": {"doubts": ["The splitting of Al2I6 isn't counted as decomposition. In ωB97M-V, 14.1% of the formula units in 10 Pa are single AlI3 at 100 °C, and 100% at 400 °C. The total lacks their reactions with each other, and the oligomers' own channels."]}}, "H2": {"fastest_at_400_°C": "H2 → 2 H", "log10 of a ceiling on the calculated channels' forward rate per second at 200, 300 and 400 °C": {"ωB97M-V": [-39.8, -31.6, -25.8], "PBE0-D3(BJ)": [-38.0, -30.1, -24.5], "r²SCAN-D4": [-39.4, -31.3, -25.6], "ωB97M(2)": [-39.8, -31.6, -25.8], "CCSD(T)": [-40.2, -31.9, -26.1]}}}}, "simulated_growth": {"about": "Simulated every 25 °C. Growth is the metal's atoms a nm² in the last cycle, and counts from 0.15. It's unlimited, as in chemical vapour deposition, if it's over 30 or if a dose of the precursor by itself still deposits over a quarter as much after 200 to 1,900 s of it, on the shared steps, which lack any traps or routes that this cycle's add. That deposit may then still be changing, by tenfold or more. What one reactant deposits otherwise is named at about that share, and etching is a net loss of the metal. Such rates assume an endless supply of gas. Self-limited growth needn't be saturated, since the cycle may clear the residues that stop a reactant by itself. A window is where growth is self-limited, the metal's share of the deposit is within 9 at.% of the film's, the precursor doesn't go on depositing with its residues, and no foreign solid is named. One is named only if it's favoured at the end of every dose (in unlimited growth, of the precursor's), among the elements and the incomplete set of compounds, nearly all binary, that were calculated. The face also has to hold over one atom a nm² of each of its foreign elements, even if only in whole ligands, so a solid may be favoured within a window too. Of several, the one that gains most for each of its atoms is named, though another may be more stable. All four functionals put every checked deposition from a halide, a carbonyl or RuO4 too far uphill, by about half of its enthalpy's mean size, so a lack of growth, or etching, may be false even where they agree.", "doubt": "As the precursor lands, a ligand already lets go of much of its hold on the metal, so its binding includes that, and its first barriers aren't those of the whole molecule. Whether a search finds such a form is partly chance, and can make similar precursors' binding differ by over 2 eV. The precursor's carbon has no sink in the model's main runs, so any that stays shuts the face, and limits the growth by assumption. A lack of deposition by the precursor alone, or a window's upper end, is therefore no sign that it's stable. In the other limit, if its carbon can also become graphite with no barrier, which may be too easy, the precursor alone first goes on depositing at 475 °C in rev-vdW-DF2. Only bare C atoms and chains become graphite, so any other fragments can jam the face, and delay that by over 100 K. Up to 400 °C the film is etched as CuI in only some functionals (375 to 400 °C in RPBE), so that may be their error. At 375 °C that gas's vapour pressure is about 1e-5 Pa in rev-vdW-DF2, 1e-8 Pa in r²SCAN+rVV10, 1e-5 Pa in optB88-vdW and 1e2 Pa in RPBE.", "rev-vdW-DF2": {"outcomes": {"50 to 125 °C": "self-limited growth, off the film's composition", "150 °C": "no growth of CuAl", "175 to 200 °C": "no growth of CuAl, with solid C favoured", "225 to 525 °C": "self-limited growth, off the film's composition, with solid C favoured", "550 °C": "self-limited growth, off the film's composition", "575 to 650 °C": "etching; a dose converts or removes nearly all of the main solid within reach, so the amounts may depend on that assumed depth"}, "°C": [100, 150, 200, 250, 300, 350, 400], "Cu in a cycle": [0.85, 0.024, 0.11, 0.32, 1.0, 3.6, 5.5], "Al in a cycle": [0, 0, 0, 0, 0, 0, 0], "Cu from the precursor alone, with no sink for its carbon": [0, 0.0064, 0, 0.013, 0, 0, 0], "Cu from the precursor alone, if its residues can form solids, and its carbon graphite, with no barrier": [0, 0.0064, 0, 0.013, 0, 0, 0.012], "still_changing_in_the_last_cycle": "125 and 225 °C", "earlier_cycles_that_did_grow_where_the_last_doesn't,_if_ten_or_more": {"150 °C": 20, "200 °C": 12}, "C left in broken ligands by its first dose": [0.0089, 0.82, 11, 16, 16, 16, 16]}, "r²SCAN+rVV10": {"outcomes": {"50 to 75 °C": "no growth of CuAl", "100 to 150 °C": "self-limited growth, off the film's composition", "175 to 225 °C": "no growth of CuAl", "250 °C": "self-limited growth, off the film's composition", "275 to 525 °C": "self-limited growth, off the film's composition, with solid C favoured", "550 to 650 °C": "self-limited growth, off the film's composition"}, "°C": [100, 150, 200, 250, 300, 350, 400], "Cu in a cycle": [0.24, 0.86, 0.05, 0.15, 1.1, 3.6, 6.5], "Al in a cycle": [-0.0087, 0, 0, 0, 0, 0.0055, 0.044], "Cu from the precursor alone, with no sink for its carbon": [0, 0.015, 0.019, 0, 0, 0, 0], "Cu from the precursor alone, if its residues can form solids, and its carbon graphite, with no barrier": [0, 0.015, 0.019, 0, 0, 0, 0.022], "still_changing_in_the_last_cycle": "175 to 200 °C", "earlier_cycles_that_did_grow_where_the_last_doesn't,_if_ten_or_more": {"175 °C": 65, "200 °C": 15, "225 °C": 13}, "C left in broken ligands by its first dose": [0, 0.045, 1.9, 12, 16, 16, 16], "at_75_°C_where_the_cycles_give_no_growth": {"left_on_each_nm2": {"I*": 6.0, "(Cp)*": 3.2, "Cu*": 1.2}, "most_limiting_step": "H2* → 2 H*, in the dose and purge of H2. Its barrier on the bare face is 0.64 eV. Made ten times faster both ways, it raises the growth a few cycles later from 0.068 to 0.64, the most of 7 tried that pile up no residue. Over the last 20 of 200 more cycles the mean growth is 0.64 with that haste, and 0.067 without."}}, "optB88-vdW": {"outcomes": {"50 to 125 °C": "self-limited growth, off the film's composition", "150 °C": "no growth of CuAl", "175 to 200 °C": "no growth of CuAl, with solid C favoured", "225 to 525 °C": "self-limited growth, off the film's composition, with solid C favoured", "550 °C": "etching, with solid C favoured", "575 to 600 °C": "etching, with solid C favoured; a dose converts or removes nearly all of the main solid within reach, so the amounts may depend on that assumed depth", "625 to 650 °C": "etching; a dose converts or removes nearly all of the main solid within reach, so the amounts may depend on that assumed depth"}, "°C": [100, 150, 200, 250, 300, 350, 400], "Cu in a cycle": [0.9, 0.0092, 0.046, 0.3, 0.59, 1.3, 2.6], "Al in a cycle": [0, 0, 0, 0, 0, 0, 0], "Cu from the precursor alone, with no sink for its carbon": [0, 0, 0, 0, 0.0051, 0.0067, 0], "Cu from the precursor alone, if its residues can form solids, and its carbon graphite, with no barrier": [0, 0, 0, 0, 0.0052, 0.0099, 0], "still_changing_in_the_last_cycle": "125 and 250 °C", "earlier_cycles_that_did_grow_where_the_last_doesn't,_if_ten_or_more": {"150 °C": 17}, "C left in broken ligands by its first dose": [0.01, 0.92, 12, 16, 16, 16, 16]}, "RPBE": {"outcomes": {"50 to 200 °C": "no growth of CuAl", "225 to 250 °C": "self-limited growth, off the film's composition", "275 to 325 °C": "self-limited growth, off the film's composition, with solid C favoured", "350 °C": "no growth of CuAl, with solid C favoured", "375 °C": "etching", "400 to 650 °C": "etching; a dose converts or removes nearly all of the main solid within reach, so the amounts may depend on that assumed depth"}, "°C": [100, 150, 200, 250, 300, 350, 400], "Cu in a cycle": [0.042, 0.0097, 0.11, 0.84, 0.79, -0.14, -6.1], "Al in a cycle": [0, 0, 0, 0, 0, -0.14, -6.1], "Cu from the precursor alone, with no sink for its carbon": [0.005, 0.0086, 0, 0, 0.019, 0, 0], "Cu from the precursor alone, if its residues can form solids, and its carbon graphite, with no barrier": [0.005, 0.0086, 0, 0, 0.019, 0, 0], "still_changing_in_the_last_cycle": "100 to 125 °C", "earlier_cycles_that_did_grow_where_the_last_doesn't,_if_ten_or_more": {"125 °C": 13, "150 °C": 10}, "C left in broken ligands by its first dose": [0, 0.6, 4.8, 7.0, 7.0, 6.0, 5.7], "at_200_°C_where_the_cycles_give_no_growth": {"left_on_each_nm2": {"Cu*": 8.2, "cyclo[CCHCHCHCH]*": 2.4, "I*": 2.2, "CuI*": 0.71}}}, "rev-vdW-DF2, if every adsorbate crowds every other": {"50 to 200 °C": "no growth of CuAl", "225 to 300 °C": "no growth of CuAl, with solid C favoured", "325 to 550 °C": "self-limited growth, off the film's composition, with solid C favoured", "575 °C": "etching, with solid C favoured", "600 °C": "etching, with solid C favoured; a dose converts or removes nearly all of the main solid within reach, so the amounts may depend on that assumed depth", "625 to 650 °C": "etching; a dose converts or removes nearly all of the main solid within reach, so the amounts may depend on that assumed depth"}, "rev-vdW-DF2, if a metal atom can join or leave the film with one halogen, as at a kink": {"50 to 125 °C": "self-limited growth, off the film's composition", "150 °C": "no growth of CuAl", "175 to 200 °C": "no growth of CuAl, with solid C favoured", "225 to 525 °C": "self-limited growth, off the film's composition, with solid C favoured", "550 °C": "self-limited growth, off the film's composition", "575 to 650 °C": "etching; a dose converts or removes nearly all of the main solid within reach, so the amounts may depend on that assumed depth"}}, "one_simulated_cycle": {"about": "Cycle 100 of rev-vdW-DF2's simulation at 275 °C, on each nm². Only the largest amounts are given.", "doses": [{"dose": "Cu(P(CH3)3)Cp", "gases_given_off_less_taken_up": {"Cu(P(CH3)3)Cp(g)": -0.58, "P(CH3)3(g)": 0.58, "CpH(g)": 0.3, "H2(g)": 0.025}, "left_after_its_purge": {"Cu*": 8.1, "I*": 5.5, "cyclo[CCCHCHCH]*": 2.8, "cyclo[CCHCHCHCH]*": 0.51, "CuI*": 0.059}, "change_in_solids": {"Cu(s)": 0.58}}, {"dose": "AlI3", "gases_given_off_less_taken_up": {"H2(g)": 0.047, "AlI3(g)": -0.016, "AlHI2(g)": 0.015, "I2(g)": 0.0074}, "left_after_its_purge": {"Cu*": 8.1, "I*": 5.5, "cyclo[CCCHCHCH]*": 2.9, "cyclo[CCHCHCHCH]*": 0.39, "CuI*": 0.059}, "change_in_solids": {}}, {"dose": "H2", "gases_given_off_less_taken_up": {"H2(g)": -0.37, "CpH(g)": 0.28}, "left_after_its_purge": {"Cu*": 8.1, "I*": 5.5, "cyclo[CCCHCHCH]*": 2.7, "cyclo[CCHCHCHCH]*": 0.29, "CuI*": 0.059}, "change_in_solids": {}}]}, "simulated_window_up_to_400_°C": {"rev-vdW-DF2": "none", "r²SCAN+rVV10": "none", "optB88-vdW": "none", "RPBE": "none", "agreement": "No functional has one.", "rev-vdW-DF2, if every adsorbate crowds every other": "none", "rev-vdW-DF2, if a metal atom can join or leave the film with one halogen, as at a kink": "none", "self-limited growth, without the window's other conditions": {"rev-vdW-DF2": "50 to 125 and 225 to 400 °C", "r²SCAN+rVV10": "100 to 150 and 250 to 400 °C", "optB88-vdW": "50 to 125 and 225 to 400 °C", "RPBE": "225 to 325 °C"}}}